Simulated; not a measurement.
{"formula": "As2Se5", "space_group": "Fdd2", "property": "spin–orbit splittings at the band edges", "method": {"name": "r²SCAN with spin–orbit coupling", "program": "dft", "known_error": "In our tests on 11 semiconductors with no atom heavier than tellurium, r²SCAN's split-off energies were typically 5% under the measured ones (in Carrier and Wei, arXiv:cond-mat/0403409), while its gaps are usually too narrow, and its spin splittings have had only one test against measurement (Sakano et al., arXiv:1205.3005)."}, "notes": ["The bands, and so the gap, were made self-consistent with spin–orbit coupling, with no atom moved.", "Coordinates of k are in the reciprocal axes of the conventional cell.", "The remaining notes are on the crystal's structure and ground state.", "The gap in r²SCAN+rVV10 is typically 20 to 30% too narrow, by our tests."], "caution": "The crystal's structure or ground state is in some doubt; see the notes after the results.", "structure": {"cell": {"a": 11.791, "b": 21.686, "c": 6.703}, "sites": [["As", "16b", 0.1293, 0.1135, 0], ["Se", "8a", 0, 0, 0.2806], ["Se", "16b", 0.0682, 0.1075, 0.6579], ["Se", "16b", 0.0903, 0.2555, 0.3228]], "relaxed_in": "r²SCAN+rVV10", "starting_structure": "a calculated one from the Open Quantum Materials Database"}, "values": {"r²SCAN_gap_without_the_coupling_eV": 1.83, "r²SCAN_gap_with_the_coupling_eV": 1.79, "valence_top_at": "near k = (0.17, 0, 0.56)", "conduction_bottom_at": "near k = (0.98, 0.23, 0.37)", "valence_spin_splitting_meV": 15, "conduction_spin_splitting_meV": 33}, "ground_state": {"method": "r²SCAN+rVV10", "program": "dft", "energy_above_hull_meV_per_atom": 56, "magnetic_order": "none"}, "notes_on_the_results": {"notes": ["Without the coupling, neither edge is a threefold level that lies clear of the other bands, so no split-off energy is given.", "Spins at the valence edge: the band's two branches lie 15 meV apart, with their spins along [0 1 0]. The edge is a valley away from the k-points at which time reversal makes them meet, so it has no linear coefficient. Of such points the band comes nearest to the edge at the zone-boundary point k = (0.5, 0.5, 0.5), 23 meV lower, near which its branches part by 2αk, with α of 0.15 eV Å roughly along [1 0 3], 0.08 roughly along [3 1 −2], and next to nothing at right angles to both.", "Spins at the conduction edge: the band's two branches lie 33 meV apart. The edge is a valley away from the k-points at which time reversal makes them meet, so it has no linear coefficient.", "The remaining notes are on the crystal's structure and ground state.", "Another structure of this formula, one built by analogy with a form of P₂Se₅, in space group P2_1/c, made of separate As₂Se₅ molecules, lies 9 meV per atom below the crystal."]}, "run_times": {"this_property": ["r²SCAN single point, 2 runs (14 atoms): 18 s (24 k-points) and 40 s (96 k-points) on 4 vCPUs (AMD EPYC).", "r²SCAN single point with band energies, 2 runs (14 atoms, 24 k-points): 16 s (bands at 37 k-points) and 19 s (bands at 44 k-points) on 16 vCPUs (AMD EPYC).", "r²SCAN single point with band energies (14 atoms, 24 k-points, bands at 27 k-points): 48 s on 4 vCPUs (AMD EPYC).", "r²SCAN+SOC single point with band energies (14 atoms, 24 k-points, with a search for the band edges over many further k-points): 92 s on 16 vCPUs (AMD EPYC).", "Together these used 41 vCPU-minutes."]}}